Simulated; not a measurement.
{"formula": "Ca3BN3", "space_group": "P4/mmm", "property": "point defect", "of": {"defect": "interstitial H"}, "method": {"name": "DD-RSH-CAM supercell at one k-point, with the atoms held where r²SCAN left them after a search in PBEsol, and corrected for its size", "program": "VASP 6.6.1, with our DFT code for the band gap and the permittivities, and pydefect 0.10.1 for the correction", "known_error": "Hydrogen's levels were 0.13 eV from measured ones on average in eight semiconductors."}, "notes": ["Charges from +1 to −3 were calculated, in a supercell of 56 atoms whose images lie 10.0 Å apart. There, at one mean-value k-point, away from Γ, VASP relaxed 19 defect structures with PBEsol, and then, with r²SCAN, the best at each charge that the defect held. A relaxation stops, often at its first step in the second functional, once it is predicted to gain under 4 meV more in the first or 8 meV in the second, and that gain is counted. One that runs out of steps may have up to 50 meV left. The size correction (after Kumagai and Oba) uses a static permittivity of 14.7 to 16.2 by axis.", "VASP then ran DD-RSH-CAM on four of the defect's structures and on the perfect cell, with the atoms held. Those are the states that were stable in r²SCAN or might become so, and the hybrid hasn't tested any other charge. The valence-band top is the perfect cell's highest level, moved by r²SCAN's step from its k-point to the true top, and the gap of 1.8 eV is DD-RSH-CAM's by our DFT code. DD-RSH-CAM's share of exact exchange falls from 100% at short range to 20% at long range, which is the inverse of the crystal's electronic permittivity, and is half way between at 0.4 Å.", "Only its likeliest places were calculated, so a lower one may have been missed. Only the nearest neighbours are listed, so longer bonds may be left out."], "caution": "Some of these results are doubtful; see the notes after them.", "values": {"host_band_gap_eV": 1.76, "stable_charges": null, "transition_levels": [{"charges": "+1/-1", "above_valence_band_eV": null, "below_conduction_band_eV": null}]}, "structure": {"cell": {"a": 3.548, "c": 8.108}, "sites": [["Ca", "1a", 0, 0, 0], ["Ca", "2h", 0.5, 0.5, 0.2771], ["B", "1b", 0, 0, 0.5], ["N", "1c", 0.5, 0.5, 0], ["N", "2g", 0, 0, 0.334]], "relaxed_in": "r²SCAN", "starting_structure": "a measured one from the Crystallography Open Database"}, "ground_state": {"method": "r²SCAN", "program": "our DFT code", "energy_above_hull_meV_per_atom": 0, "magnetic_order": "none"}, "notes_on_the_results": {"notes": ["As the Fermi level rises through the gap, the defect's charge seems to go from +1 to −1. (+1/−1) isn't settled: at a charge of 0, not every starting structure settled in the search for a distortion that traps its electron. Whatever that state's energy, the charges +1 and −1 cross 1.69 eV above the valence-band top and 0.07 eV below the conduction-band bottom, so the donor level is at least that deep. The charge of −1 may not be stable at all, since the state at a charge of 0 may lie lower.", "Counting from the valence-band top, the study from r²SCAN's energies, in HSE06's gap of 1.3 eV, has (+1/−1) unsettled at 1.18 eV.", "At a charge of +1, it has 1 N at 1.04 Å. At a charge of −1, it has 1 B at 1.33 Å and 2 Ca at 2.02 Å.", "Not every starting structure settled in the search for a distortion that traps an electron at a charge of +1, so a lower state at a charge of 0 may have been missed.", "The remaining notes are on the crystal's structure and ground state.", "At its size, the gap in r²SCAN is typically 20 to 40% too narrow, by our tests, and can be under half the real one."]}, "run_times": {"this_property": ["Our DFT code, r²SCAN DFPT permittivity and Born charges with their ground state (7 atoms, 216 k-points, further k-points of its own for the field's response): 22 s on 4 vCPUs (AMD EPYC).", "Our DFT code, RPA@r²SCAN dielectric matrix at one q-point with its ground state (7 atoms, 9 k-points, 916 empty bands, 150 eV screening cutoff): 6 s on 16 vCPUs (AMD EPYC).", "Our DFT code, DD-RSH-CAM single point (7 atoms, 144 k-points): 13 s on 16 vCPUs (AMD EPYC 9R45).", "Our DFT code, r²SCAN single point (7 atoms, 100 k-points): 6 s on 4 vCPUs (AMD EPYC).", "Our DFT code, HSE06 single point (7 atoms, 144 k-points): 15 s on 16 vCPUs (AMD EPYC).", "Our DFT code, r²SCAN single point with band energies (7 atoms, 216 k-points, bands at 4 k-points): 6 s on 4 vCPUs (AMD EPYC).", "Our DFT code, r²SCAN DFPT Γ-point phonons, permittivity and Born charges with their ground state (7 atoms, 216 k-points, further k-points of its own for the field's response): 26 s on 16 vCPUs (AMD EPYC).", "pydefect, finite-size charge corrections, 25 runs: 2 to 3 s each on 4 vCPUs (AMD EPYC), summing to 64 s.", "Its runs, timed or not, include those on the perfect crystal, and the semilocal search for the defect's structures."]}}